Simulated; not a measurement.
{"formula": "Ba8SrCa3W4O24", "space_group": "P-1", "property": "Bader charges", "method": {"name": "r²SCAN, with Bader's analysis of the density", "program": "our DFT code", "known_error": "In our tests on over 100 crystals, our DFT code's and VASP's mean charges of an element differed by 0.01 e in the median, and by about 0.3 e at most, in perchlorates, where our DFT code's match a calculation with all the electrons."}, "notes": ["A Bader charge is not an oxidation state: in a salt it's usually smaller, and in an alloy it also counts how the atoms share the space.", "Our own script averages the atoms' charges, and gives any maximum of the density on a bond between two like atoms of a non-metal or metalloid to those atoms.", "The values leave out spin–orbit coupling.", "The remaining notes are on the crystal's structure and ground state.", "In a wide-gap oxide of Ti, V, Nb, Ta, Mo or W, the gap in r²SCAN is typically 0 to 15% below the measured edge of absorption, by our tests."], "values": {"mean_charges_e": {"Ba": 1.6, "Sr": 1.58, "Ca": 1.57, "W": 3.13, "O": -1.32}, "mean_basin_volumes_Å3": {"Ba": 23.2, "Sr": 15.0, "Ca": 11.0, "W": 8.5, "O": 14.0}}, "structure": {"cell": {"a": 5.946, "b": 10.405, "c": 10.324, "alpha": 80.79, "beta": 73.3, "gamma": 89.97}, "sites": [["Ba", "2i", 0.0655, 0.6829, 0.8743], ["Ba", "2i", 0.1928, 0.0638, 0.6203], ["Ba", "2i", 0.3131, 0.4377, 0.3755], ["Ba", "2i", 0.4356, 0.8051, 0.1285], ["Sr", "1a", 0, 0, 0], ["Ca", "1e", 0.5, 0.5, 0], ["Ca", "2i", 0.2484, 0.7511, 0.5005], ["W", "2i", 0.1257, 0.3782, 0.7474], ["W", "2i", 0.3705, 0.1266, 0.252], ["O", "2i", 0.0621, 0.2116, 0.8641], ["O", "2i", 0.0802, 0.6717, 0.3515], ["O", "2i", 0.1211, 0.1972, 0.3836], ["O", "2i", 0.1389, 0.5555, 0.127], ["O", "2i", 0.1414, 0.0839, 0.1666], ["O", "2i", 0.1891, 0.5469, 0.6328], ["O", "2i", 0.3106, 0.9571, 0.3693], ["O", "2i", 0.3289, 0.4278, 0.8496], ["O", "2i", 0.3899, 0.9456, 0.8794], ["O", "2i", 0.3894, 0.31, 0.6246], ["O", "2i", 0.4115, 0.8267, 0.6536], ["O", "2i", 0.438, 0.2947, 0.1339]], "relaxed_in": "r²SCAN", "starting_structure": "a calculated one from the Materials Project"}, "ground_state": {"method": "r²SCAN", "program": "our DFT code", "energy_above_hull_meV_per_atom": 2, "magnetic_order": "none"}, "run_times": {"this_property": ["Our DFT code, r²SCAN single point with Bader charges (40 atoms, 72 k-points): 27 s on 16 vCPUs (AMD EPYC)."]}}